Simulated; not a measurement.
{"formula": "MgZnTe2", "space_group": "I-42d", "property": "second-order optical susceptibility", "method": {"name": "r²SCAN perturbation theory to third order, for the electrons at low frequency with the ions held, on the structure from r²SCAN+rVV10", "program": "The DFT code, with our own scripts for the figures over directions", "known_error": "In our tests on 17 crystals with gaps over 1.5 eV in r²SCAN, a main entry was typically 15% from the one measured with infrared light and at worst 3 times it, in NaNO₂, and small entries were far rougher."}, "notes": ["The response has local fields but no excitons, and keeps r²SCAN's own gap, which is about 2.5 eV on its k-mesh, though a mesh can miss the band edges.", "d is half of χ⁽²⁾, in Voigt's notation with x, y and z along a, b and c. Symmetry, and Kleinman's at low frequency, gives the entries that aren't listed, and all change sign in the inverted crystal.", "A powder's d is Kurtz and Perry's root mean square over orientations, which ignores phase matching. The largest d is a size, without its sign.", "A direction in square brackets is a lattice vector's.", "The values leave out spin–orbit coupling.", "The remaining notes are on the crystal's structure and ground state.", "The gap in r²SCAN+rVV10 is typically 20 to 30% too narrow, by our tests.", "With spin–orbit coupling a gap in r²SCAN+rVV10 is usually too narrow, so it needn't be nearer the real one than the gap without."], "structure": {"cell": {"a": 6.289, "c": 12.42}, "sites": [["Mg", "4a", 0, 0, 0], ["Zn", "4b", 0, 0, 0.5], ["Te", "8d", 0.2686, 0.25, 0.125]], "relaxed_in": "r²SCAN+rVV10", "starting_structure": "a calculated one from the Alexandria database"}, "values": {"powder_d_pm_per_V": 21.6, "largest_d_with_pump_and_harmonic_polarised_alike_pm_per_V": 29.5, "light_polarised_for_that_d": "along [221]", "d_pm_per_V": {"d14": 25.5}, "refractive_indices_for_light_polarised": {"across c": 2.488, "along c": 2.501}, "miller_ratio_pm_per_V": 0.153}, "ground_state": {"method": "r²SCAN+rVV10", "program": "dft", "energy_above_hull_meV_per_atom": 16, "magnetic_order": "none"}, "notes_on_the_results": {"notes": ["Miller's ratio is the powder's d over the cube of the mean linear susceptibility. The run bounds its own numerical error at 0.01 pm/V in an entry of d."]}, "run_times": {"this_property": ["r²SCAN DFPT Raman tensors and χ⁽²⁾ with their ground state (8 atoms, 4×4×4 k-mesh, 6×6×6 k-mesh for the density and further k-points of its own for the field's response): 91 s on 16 vCPUs (AMD EPYC)."]}}